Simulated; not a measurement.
{"formula": "Cs3Zr2Cl9", "space_group": "P6_3/mmc", "property": "relaxed structure and formation energy", "method": {"name": "r²SCAN+rVV10", "program": "dft"}, "notes": ["A learned potential took the relaxation's first steps, and DFT finished it. No distortion of lower symmetry was looked for, except any that an order of spins or orbitals brings, so the crystal may be unstable against one.", "The hull is built from a list of measured and predicted phases of these elements, in the same method. Most of those were relaxed by a learned potential and then loosely by DFT, which in a few left the potential's cell as it was.", "In our tests the cohesive energies of 22 transition metals missed by 0.4 eV per atom on average, and a compound carries its elements' errors in proportion.", "A label such as Cs1 counts that element's sites, in the structure's order.", "The formation energy is relative to bcc Cs, ω-Zr (lower in r²SCAN+rVV10 than its usual form) and Cl₂ molecules.", "Our list of phases has no other structure of this formula, so none was compared."], "caution": "Some of these results are doubtful; see the notes after them.", "structure": {"cell": {"a": 7.386, "c": 17.701}, "sites": [["Cs", "2b", 0, 0, 0.25], ["Cs", "4f", "1/3", "2/3", 0.0742], ["Zr", "4f", "1/3", "2/3", 0.6662], ["Cl", "6h", 0.4986, -0.0028, 0.25], ["Cl", "12k", 0.1699, 0.3398, 0.5904]], "relaxed_in": "r²SCAN+rVV10", "before_relaxation": {"source": "a guess, made by putting other elements into another crystal's structure, and relaxing or resizing it with learned potentials", "space_group": "P6_3/mmc", "cell": {"a": 7.514, "c": 18.109}, "sites": [["Cs", "2b", 0, 0, 0.25], ["Cs", "4f", "1/3", "2/3", 0.0719], ["Zr", "4f", "1/3", "2/3", 0.6671], ["Cl", "6h", 0.5009, 0.0018, 0.25], ["Cl", "12k", 0.1725, 0.345, 0.5925]]}}, "values": {"formation_energy_eV_per_atom": -2.314, "energy_above_hull_meV_per_atom": 7, "cohesive_energy_eV_per_atom": 4.18, "band_gap_eV": 0.84, "gap_is_direct": false, "least_direct_gap_eV": 0.99, "density_g_per_cm3": 3.58, "volume_Å3_per_atom": 29.87, "magnetic_order": "none", "dimensions_of_bonding": 3, "is_polar": false, "nearest_neighbours_Å": {"Zr–Cl": 2.48, "Cs–Cl": 3.56}, "neighbours": {"Cs1": "12 Cl (6 at 3.56 and 6 at 3.69 Å) [CsCl₁₂ anticuboctahedron]", "Cs2": "12 Cl (3 at 3.59, 6 at 3.70 and 3 at 3.76 Å) [CsCl₁₂ cuboctahedron]", "Zr": "6 Cl (3 at 2.48 and 3 at 2.61 Å) and 1 Zr at 2.97 Å [ZrCl₆ octahedron]", "Cl1": "2 Zr at 2.61 Å (69° apart) and 4 Cs (2 at 3.69 and 2 at 3.76 Å)", "Cl2": "1 Zr at 2.48 Å and 4 Cs (1 at 3.56, 1 at 3.59 and 2 at 3.70 Å)"}, "lowest_mixture_of_other_formulas": [{"formula": "Cs2ZrCl6", "space_group": "Fm-3m", "share_of_atoms": 0.857, "formation_energy_eV_per_atom": -2.402, "structure_is_from": "the Materials Project"}, {"formula": "ZrCl", "space_group": "R-3m", "share_of_atoms": 0.095, "formation_energy_eV_per_atom": -1.587, "structure_is_from": "the Materials Project"}, {"formula": "CsCl", "space_group": "Pm-3m", "share_of_atoms": 0.048, "formation_energy_eV_per_atom": -2.341, "structure_is_from": "the Materials Project"}], "energy_above_that_mixture_meV_per_atom": 7}, "notes_on_the_results": {"notes": ["Through its 6 Cl, Zr shares a face with 1 Zr. That count leaves out Cs.", "The relaxed crystal is itself among the listed phases, one built by analogy.", "No lower state came from starting with parallel or opposed spins.", "The band gap is indirect, from K to Γ. The least direct gap lies at a point near k = (0.33, 0, 0). Here k is in the reciprocal axes of the conventional cell.", "At its size, the gap in r²SCAN+rVV10 is typically 20 to 40% too narrow, by our tests, and can be under half the real one."], "on_the_method": {"known_error": "On compounds with a large volume per atom in our tests, it missed measured formation enthalpies by 0.06 eV per atom and volumes by 1.7% on average. Its competing phases and elements may have used any of our builds. Put on one zero, their energies agreed within 0.13 meV per atom in nine of ten, but about one magnetic run in fifty ended in another state."}}, "run_times": {"relaxation_and_ground_state": ["The learned potential PET-MAD, first guess at the structure, which DFT may not use (28 atoms): 8 s on 4 vCPUs (Intel Xeon).", "r²SCAN+rVV10 single point, 4 runs (28 atoms): from 15 s (18 k-points, spin-polarised) to 31 s (144 k-points) on 16 vCPUs (Intel Xeon), summing to 1.7 min.", "r²SCAN+rVV10 single point (28 atoms, 32 k-points, light settings): 14 s on 4 vCPUs (Intel Xeon).", "r²SCAN+rVV10 relaxation (28 atoms, 32 k-points, 6 steps): 22 s on 16 vCPUs (Intel Xeon).", "r²SCAN+rVV10 single point with band energies, 2 runs (28 atoms, 50 k-points): 32 s (bands at 39 k-points) and 38 s (bands at 22 k-points) on 16 vCPUs (Intel Xeon).", "Together these used 53 vCPU-minutes."]}}